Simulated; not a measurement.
{"formula": "BiAsSe3", "space_group": "P2_1/m", "property": "point defect", "of": {"defect": "Se vacancy", "site": ["Se", "2e", 0.577, 0.25, 0.3692]}, "method": {"name": "DD-RSH-CAM supercell at one k-point, with the atoms held where r²SCAN+rVV10 left them after a search in PBEsol, and corrected for its size", "program": "VASP 6.6.1, with our DFT code for the band gap and the permittivities, our DFT code for the step to the valence-band top, and pydefect 0.10.1 for the correction", "known_error": "Seven anion vacancies' levels were 0.2 eV from measured ones on average. Any check of this hybrid's levels against measurement, here or in the notes, used r²SCAN's step from the supercell's highest filled level to the valence-band top. None was repeated with the hybrid's own step, which is used here. That step is calculated in our DFT code, and is taken to be the same in VASP."}, "notes": ["The remaining notes are on the crystal's structure and ground state.", "The ground state's two gaps alone don't show whether spin–orbit coupling has inverted the bands.", "Without spin–orbit coupling, the gap in r²SCAN+rVV10 of a compound of Pb, Bi or Po can be far wider than the real one, as it is in PbTe and Bi₂Te₃.", "With spin–orbit coupling a gap in r²SCAN+rVV10 is usually too narrow, unless the bands are inverted, so it needn't be nearer the real one than the gap without."], "caution": "Some of these results are doubtful; see the notes after them.", "values": {"host_band_gap_eV": 0.65, "stable_charges": [2, 0], "further_charges_may_be_stable": true, "transition_levels": [{"charges": "+2/0", "above_valence_band_eV": 0.51, "below_conduction_band_eV": 0.14}]}, "structure": {"cell": {"a": 6.305, "b": 3.93, "c": 10.842, "beta": 96.2}, "sites": [["Bi", "2e", 0.1861, 0.25, 0.1335], ["As", "2e", 0.2596, 0.25, 0.4812], ["Se", "2e", 0.577, 0.25, 0.3692], ["Se", "2e", 0.7568, 0.25, 0.055], ["Se", "2e", 0.9303, 0.25, 0.6738]], "relaxed_in": "r²SCAN+rVV10", "starting_structure": "a calculated one from the Alexandria database"}, "ground_state": {"method": "r²SCAN+rVV10", "program": "our DFT code", "energy_above_hull_meV_per_atom": 66, "magnetic_order": "none"}, "notes_on_the_results": {"notes": ["By its imaginary polar vibration the perfect crystal would distort at 0 K, and these numbers are for the undistorted form.", "Charges from +2 to 0 were calculated, in a supercell of 50 atoms whose images lie 10.1 Å apart. There, at one mean-value k-point, away from Γ, VASP relaxed nine defect structures with PBEsol, and then, with r²SCAN+rVV10, the best at each charge that the defect held. A relaxation stops, often at its first step in the second functional, once it is predicted to gain under 4 meV more in the first or 8 meV in the second, and that gain is counted. One that runs out of steps may have up to 50 meV left. The size correction (after Kumagai and Oba) uses a static permittivity taken as 15 to over 200 by axis. In our DFT code's perturbation theory with r²SCAN a polar vibration is imaginary, at 72i cm⁻¹, so the crystal has no static permittivity of its own, and that vibration is taken as real and very soft. Of three sites it is on the one that is lowest at a charge of +2, by 0.02 and 0.12 eV in PBEsol. Its other charges were started only there, and on another site its levels may differ.", "VASP then ran DD-RSH-CAM on three of the defect's structures and on the perfect cell, with the atoms held. Those are the states that were stable in r²SCAN or might become so, and the hybrid hasn't tested any other charge. The valence-band top is the perfect cell's highest level, moved by DD-RSH-CAM's own step from its k-point to the true top, and the gap of 0.7 eV is DD-RSH-CAM's by our DFT code. These values leave out spin–orbit coupling, which narrows the ground state's gap by 0.38 eV. The step from the perfect cell's highest filled level to the valence-band top is 0.36 eV, by two DD-RSH-CAM runs in our DFT code on r²SCAN+rVV10's structures: the perfect supercell at its one k-point, and the crystal's own cell on a k-mesh. Having only one k-point shifts that level, usually downwards through the exact exchange, and counting the step from it cancels that error. DD-RSH-CAM's share of exact exchange falls from 100% at short range to 6% at long range, which is the inverse of the crystal's electronic permittivity, and is half way between at 0.4 Å.", "As the Fermi level rises through the gap, the defect's charge goes from +2 to 0. (+2/0) lies 0.51 eV above the valence-band top and 0.14 eV below the conduction-band bottom. It takes more than one electron at once (negative U), and there the charge +1 lies 0.14 eV higher by a hydrogen-like estimate. No negative state was found to be stable in the gap.", "Counting from the valence-band top, the study from r²SCAN+rVV10's energies, in HSE06's gap of 0.7 eV, has (+2/0) at 0.45 eV. That puts (+2/0) 0.29 eV below HSE06's conduction-band bottom.", "At a charge of +2, its 3 nearest As (at first 2.45 to 2.68 Å away) move by up to 0.4 Å outwards. At a charge of 0, its 3 nearest As (at first 2.45 to 2.68 Å away) move by up to 0.3 Å outwards and 0.6 Å inwards.", "No run was made at a negative charge, since the search stops where PBEsol shows no level of the defect's own for more electrons, so such a state isn't ruled out."]}, "run_times": {"this_property": ["Our DFT code, r²SCAN DFPT permittivity and Born charges with their ground state (10 atoms, 80 k-points, 576-point k-mesh for the density and further k-points of its own for the field's response): 3.6 min on 16 vCPUs (AMD EPYC).", "Our DFT code, RPA@r²SCAN dielectric matrix at one q-point with its ground state (10 atoms, 4 k-points, 1,114 empty bands, 150 eV screening cutoff): 39 s on 16 vCPUs (AMD EPYC).", "Our DFT code, DD-RSH-CAM single point (10 atoms, 70 k-points): 3.2 min on 16 vCPUs (AMD EPYC).", "Our DFT code, DD-RSH-CAM's screened stand-in single point with band energies (10 atoms, 70 k-points, bands at 6 k-points): 4.2 min on 16 vCPUs (AMD EPYC).", "Our DFT code, r²SCAN single point, 2 runs (10 atoms): 9 s (36 k-points) and 19 s (150 k-points) on 4 vCPUs (AMD EPYC).", "Our DFT code, r²SCAN single point with band energies (10 atoms, 80 k-points, bands at 144 k-points): 12 s on 16 vCPUs (AMD EPYC).", "Our DFT code, r²SCAN single point with band energies (10 atoms, 80 k-points, bands at 42 k-points): 21 s on 4 vCPUs (AMD EPYC).", "Our DFT code, HSE06 single point with band energies (10 atoms, 70 k-points, bands at 6 k-points): 4.1 min on 16 vCPUs (AMD EPYC).", "Our DFT code, r²SCAN single point with band energies (10 atoms, 72 k-points, bands at 4 k-points): 13 s on 4 vCPUs (AMD EPYC).", "Our DFT code, r²SCAN DFPT Γ-point phonons, permittivity and Born charges with their ground state (10 atoms, 80 k-points, 576-point k-mesh for the density and further k-points of its own for the field's response): 4.9 min on 16 vCPUs (AMD EPYC).", "pydefect, finite-size charge corrections, 10 runs: 2 to 4 s each on 4 vCPUs, summing to 28 s.", "Our DFT code, DD-RSH-CAM single point of the perfect supercell for the step to the valence-band top (50 atoms, 1 k-point): 19 s on 16 vCPUs (Intel Xeon).", "Our DFT code, DD-RSH-CAM single point with band edges for the step to the valence-band top (10 atoms, 84 k-points): 19 s on 16 vCPUs (Intel Xeon).", "Its runs, timed or not, include those on the perfect crystal, and the semilocal search for the defect's structures."]}}